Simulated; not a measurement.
{"formula": "RbYS2", "space_group": "R-3m", "property": "surface energy and band edges", "of": {"face": "(0 0 0 1)", "termination": "half a plane of Rb, with S at 2.33 Å beneath it as cut"}, "method": {"name": "r²SCAN+rVV10 on a slab, with HSE06 for the band edges that are marked so", "program": "dft", "known_error": "In our tests on ten faces, ionisation energies were on average 0.4 eV off in HSE06 and 0.8 in r²SCAN, and up to 1.1 and 1.7 too low (MgO), and seven faces' affinities 0.3 and 0.4 eV off on average, and up to 0.9 and 1.2; the surface energy is untested."}, "notes": ["The cut leaves half of one plane on each side, and a face that ends in a whole plane can have very different values.", "The cut breaks 21.2 Rb–S (3.30 Å) bonds per nm², for the two new faces together.", "The slab is bare and stoichiometric. A learned potential (PET-OMat) chose its cut and starting positions, from which r²SCAN+rVV10 relaxed it, with its middle held. A reconstruction may have been missed.", "The remaining notes are on the crystal's structure and ground state.", "The gap in r²SCAN+rVV10 is typically 20 to 30% too narrow, by our tests."], "values": {"surface_energy_J_per_m2": 0.65, "ionisation_energy_eV": 1.88, "electron_affinity_eV": -0.77, "ionisation_energy_hse06_eV": 2.23, "electron_affinity_hse06_eV": -1.04, "tensile_surface_stress_averaged_over_directions_N_per_m": 0.0, "outer_atoms_move_out_from_slab_middle_A": {"Rb": -0.32}}, "structure": {"cell": {"a": 4.046, "c": 22.828}, "sites": [["Rb", "3a", 0, 0, 0], ["Y", "3b", 0, 0, 0.5], ["S", "6c", 0, 0, 0.2313]], "relaxed_in": "r²SCAN+rVV10", "starting_structure": "a measured one from the Crystallography Open Database", "slab": {"atoms": 24, "thickness_A": 22.8, "surface_cell": {"a": 4.05, "b": 7.01, "gamma": 90.0}}}, "ground_state": {"method": "r²SCAN+rVV10", "program": "dft", "energy_above_hull_meV_per_atom": 0, "magnetic_order": "none"}, "notes_on_the_results": {"notes": ["The slab's lowest empty level lies 1.1 eV below the crystal's conduction band. It isn't counted as a state of the face, since it is bound by under 0.7 eV, if at all, and so probably spreads into the vacuum."]}, "run_times": {"this_property": ["The learned potential PET-OMat, first guess at the structure, which DFT may not use (4 atoms): 8 s on 4 vCPUs (AMD EPYC).", "The learned potential PET-OMat, screening and relaxations of candidate slabs, 3 runs (at most 128 atoms): from 19 s (1 face) to 1.8 min (13 faces) on 16 vCPUs (AMD EPYC), summing to 3.2 min.", "r²SCAN+rVV10 relaxation in a fixed cell, 6 runs (cell with vacuum): from 14 s (20 atoms, 8 k-points, 4 steps) to 49 s (40 atoms, 6 k-points, 6 steps) on 16 vCPUs (Intel Xeon), summing to 2.8 min.", "r²SCAN+rVV10 single point, 7 runs: from 6 s (4 atoms, 135 k-points) to 33 s (16 atoms, 15 k-points, cell with vacuum) on 4 vCPUs (Intel Xeon), summing to 2.1 min.", "r²SCAN+rVV10 single point, 5 runs (cell with vacuum): from 11 s (24 atoms, 15 k-points) to 39 s (56 atoms, 9 k-points) on 16 vCPUs (Intel Xeon), summing to 1.9 min.", "r²SCAN+rVV10 single point with band energies, 3 runs (cell with vacuum): from 24 s (24 atoms, 15 k-points, bands at 26 k-points) to 1.7 min (56 atoms, 9 k-points, bands at 20 k-points) on 16 vCPUs (Intel Xeon), summing to 2.8 min.", "r²SCAN+rVV10 single point with band energies, 2 runs (4 atoms, bands at 1 k-point): 4 s (64 k-points) and 7 s (100 k-points) on 4 vCPUs (Intel Xeon).", "HSE06 single point, 4 runs: from 11 s (4 atoms, 100 k-points) to 67 s (40 atoms, 4 k-points, cell with vacuum) on 16 vCPUs (Intel Xeon), summing to 2.5 min.", "Together these used 3.7 vCPU-hours.", "These runs were for 3 cuts of its faces together."]}}